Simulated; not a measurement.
{"title": "A matched pair for the selective deposition of Ru: Ru(tmm)(CO)₃, with aniline as the inhibitor, on Cu(110) and on SiO₂", "precursor": "Ru(tmm)(CO)₃ [tricarbonyl(trimethylenemethane)ruthenium]", "inhibitor": "aniline", "series": ["Selective deposition: Ru(tmm)(CO)₃ [tricarbonyl(trimethylenemethane)ruthenium], after aniline, on two surfaces. The first is each member in turn, and the second is amorphous SiO₂ with 4.1 OH per nm²"], "method": "Plane-wave PAW DFT, on periodic slabs. Learned potentials quenched any glass and proposed the poses and paths, and r²SCAN+rVV10 refined the lowest, so it gives the structures, bond lengths and charges. The other functionals' energies are single points on those structures, with hybrids only where the slab has a gap. A lower pose or path may exist, and only a few sorts of first reaction were searched. On a layer those were up to three sorts at what is left of the surface, and one attack on the inhibitor.", "known_errors": "Such calculations failed our test of whether they predict a measured selectivity. A kinetic rule, which we fixed beforehand, turned their energies into a call of growth on one surface, on the other, or with no selectivity. It was right for 22 of 50 published cases (44%), where always saying “no selectivity” is right for 25. Of the 25 selective cases it got 6 and had 3 backwards, and it called 9 of the other 25 selective. Where all the functionals agreed it was right for 19 of 38. On 24 further cases it got 11, as does that same guess. This tests the slabs, the energies and that rule together, and says nothing of any one energy's accuracy. The simpler comparisons of rates that are given here weren't tested themselves, and neither they nor the methods' agreement should be read as a forecast of whether or where a film grows. Each surface is one small, ideal patch, which is taken to stay as it is. A rate is that of the most reactive site that was found, however scarce, so a face with few such sites can seem as reactive as one with many. Steps, grain boundaries, dirt, later reactions, the precursor's decomposition in the gas and the growth of nuclei are left out, so a ratio of first steps' rates isn't a film's selectivity. This method's transition states missed our check against measurements: r²SCAN+rVV10 put 18 of 19, mostly of small molecules on silicon and metals, lower against the gas than experiments do, and was off by 0.38 eV on average (76% of their mean size, or 3.7 decades in a rate at 250 °C), and rev-vdW-DF2 by 0.30 eV (59%). A second check judged r²SCAN+rVV10's mean errors by pass marks that we fixed beforehand. Its measurements are mostly of small molecules, and its desorptions mostly of weakly bound ones, near 200 K. The 55 free-energy barriers to desorption from metals were 22% off, mostly too high, which passes, but is no better than guessing one value for all (rev-vdW-DF2 was 30% off, mostly too low, and misses). Without Au and Ag r²SCAN+rVV10's error is 32%, which would miss. The 31 on bare oxides and graphite were 18% off, which passes (rev-vdW-DF2 was 29% off, and misses). The 20 prefactors of desorption were 1.5 decades off, mostly too high, which only just passes, but is no better than guessing one value for all. The 16 free-energy barriers to a first reaction on metals were 26% off, mostly too low, which misses (rev-vdW-DF2 was 26% off, mostly too low, and misses). The 14 free-energy barriers to a layer's decomposition on metals were 51% off, mostly too high, which misses, and is no better than guessing one value for all (rev-vdW-DF2 was 50% off, and misses). The worst was four times too high, in a perfect layer that left its fragments no free site, and 3 more layers gave no value. The 10 chances that a precursor reacts at a collision were 4.2 decades off, too high in 8, which misses, and is no better than guessing one value for all (rev-vdW-DF2 was 4.0 decades off, too high in 8, and misses). About half of those references are our estimates from the dose that saturates a face, whereas the calculation is for its best site. The 12 chances that H₂ or CH₄ reacts at a collision with a metal were 1.6 decades off, too high in 12, which passes (rev-vdW-DF2 was 1.0 decades off, too high in 10, and passes). The 43 full layers' densities were 27% off, which misses. On metals the outcome was right for 42 of 43 molecules that react on heating, and 18 of 27 that leave whole, which misses. Another 5 of its slowest cases hadn't ended. No rate was checked for a precursor of Mo, Ru or Hf, on a native oxide, or for any precursor on a layer. The SiO₂ slab isn't in its lowest form. The values here count from the slab as it was prepared, unless they say otherwise.", "definitions": "Energies are electronic ones, in eV, with no zero-point term. A binding energy, a top and a reaction energy count from the surface and the molecule apart, and are negative where they lie lower. A reaction's top is its highest saddle, or what stands in for one, and its products may lie higher still. Its barrier is that top above the whole molecule's bound state, as it's given. No barrier was searched between that state and the gas or a path's start, so the desorption barrier is taken as the binding's size. A reaction's values are those of the site where its path was followed, and its product may lie lower at another. A table of the fastest reaction's rates takes each method's own fastest at each temperature. But on a layer each reaction's way in from the gas was followed too, and gives the top where it's the harder step. A star marks what is bound to the surface, and ·H a molecule or ligand that has taken up a hydrogen.", "rates": {"about": "Rates are by transition-state theory, from each named method's energies on r²SCAN+rVV10's structures, with a value for each temperature. The spread is the range of the methods' logarithms. rev-vdW-DF2 and optB88-vdW are close kin, so their agreement shows little. Gases are ideal, with their translation, rigid rotation, symmetry number and spin. Calculated vibrations are r²SCAN+rVV10's harmonic ones, of the whole molecule and of the surface's light atoms that it engages. A small imaginary one counts as real, and any under 50 cm⁻¹ is raised to that. Estimated vibrations come from a rule of ours, which turns a gas's rigid motions into soft vibrations and is fitted to calculated ones, so their prefactors are only typical ones. On 919 calculated states, most of them outside that fit, it misses the free energy's thermal part by 12% on average (about 13-fold in a rate at 280 °C), and by far more with bulky ligands, so it's shifted to match a like calculated state where there is one. For a bulky precursor that is bonded or reacting on an insulator's layer, that shift instead comes from fits of ours to how tightly its structure is held, made on about 4,000 calculated states. With each face left out in turn, they miss those states' thermal part by 5% on average (about threefold in a rate at 250 °C). They're less sure in the most crowded states, and at a top that is no saddle. On a conductor's layer the same fits are used, and are less sure, since they were made on insulators. They're corrected there by half of their mean miss on the clean face, for that precursor or else for others. Every site is taken to cover 0.2 nm², to match the calculated one, to ignore its neighbours and to trap each molecule that strikes it while it's empty. Desorption follows from that by detailed balance. “At once” marks a constant over kT/h, about 10¹³ s⁻¹, where this theory fails and no spread is given. A reaction's rate is how fast an unreacted site is converted for good, if that were its only reaction. A product can fall back until its by-product leaves, or until a further step uses it up, which is assumed to take a second. Only the time that a site spends unreacted is counted, so a rate can exceed that step's. An H atom that splits off an arriving molecule on a metal is assumed not to return. The rate includes the wait for a molecule, so it can't exceed the collisions, and methods that all reach that limit may still differ on the barrier. Tunnelling, other conformers and a weakly bound molecule's free gliding are left out, so the spread isn't the whole error. These are single steps on an ideal face, and not rates of growth.", "celsius": [150, 250, 350], "pressures_Pa": {"precursor": 10, "inhibitor": 100}}, "surfaces": {"Cu(110)": {"is": "bare Cu(110)", "work_function_eV": {"r²SCAN+rVV10": 4.54}}, "SiO₂": {"is": "amorphous SiO₂ with 4.1 OH per nm²", "note": "This is one patch of 1.5 nm² of one glass, whose sites differ from each other and from other patches'. It has strained small rings, and hollows about 5 Å deep.", "its_form_here": "These are the values of another form of the surface, 0.02 eV below the prepared one in r²SCAN+rVV10, to which it relaxed once a molecule was taken off.", "slab's_band_edges_from_the_vacuum_eV": {"r²SCAN+rVV10": {"highest_filled": -7.92, "lowest_empty": -1.73}, "HSE06-D3(BJ)": {"highest_filled": -8.86, "lowest_empty": -1.55}}}}, "precursor_on_the_clean_surfaces": {"Cu(110)": {"cell": "1.08 nm², 72 atoms before the gas, 4×4 k-points and 540 eV", "doubts": ["Some of these results are doubtful; see the notes after them."], "whole_molecule": {"held_by": "6 bonds between its C and the face's Cu and 3 bonds between its Ru and the face's Cu", "shortest_distances_Å": {"its C to the face's Cu": 2.01, "its Ru to the face's Cu": 2.57}, "its_most_stretched_bond": "Ru–C, by 61%", "bader_charge_of_the_bound_molecule_e": -0.92, "binding_energy_eV": {"r²SCAN+rVV10": -2.9, "rev-vdW-DF2": -2.1, "optB88-vdW": -2.06, "spread": "0.84 eV (29%)"}, "vibrations": "calculated", "desorption": {"log10_prefactor_per_second_at_250_C": 18.7, "log10_rate_constant_per_second": {"r²SCAN+rVV10": [-15.9, -9.2, -4.8], "rev-vdW-DF2": [-6.3, -1.5, 1.7], "optB88-vdW": [-5.9, -1.2, 2.0], "spread": [10.0, 8.0, 6.8]}}}, "fastest_reaction_by_r²SCAN+rVV10_at_250_C": {"equation": "Ru(tmm)(CO)₃ → Ru(CO)₃* + tmm*", "doubts": ["Some of these results are doubtful; see the notes after them."], "sort": "scission of its Ru–tmm bond", "lengths_at_its_top_Å": {"Ru–C, parting": 3.82}, "bader_charge_of_the_gas's_atoms_at_its_end_e": -1.07, "reaction_energy_eV": {"r²SCAN+rVV10": -3.29, "rev-vdW-DF2": -2.39, "optB88-vdW": -2.37, "spread": "0.92 eV (28%)"}, "vibrations": "calculated", "log10_prefactor_per_second_at_250_C": 13.7, "notes_on_the_results": {"doubts": ["One of its bonds parts where no saddle was located, so its saddle is that of another stage.", "On its path the molecule comes near its periodic image, so the values include that contact.", "Its reaction energy is that of a lower form of the product, to which no way was calculated."]}}, "other_reactions": [{"equation": "Ru(tmm)(CO)₃ → Ru(tmm)(CO)₂* + CO*", "doubts": ["Some of these results are doubtful; see the notes after them."], "r²SCAN+rVV10": {"reaction_energy_eV": -2.79}, "notes_on_the_results": {"doubts": ["At 250 °C its product mostly falls back.", "Its reaction energy is that of a lower form of the product, to which no way was calculated."]}}, {"equation": "Ru(tmm)(CO)₃ → C₇H₅O₃Ru* + H*, by C–H scission", "r²SCAN+rVV10": {"reaction_energy_eV": -2.16}}], "notes_on_the_results": {"doubts": ["The bound molecule has a bond far longer than in the gas (Ru–C, by 61%), so it's only loosely called whole. Its binding, and the barriers that count from it, are those of a molecule that has already opened or partly come apart."]}}, "SiO₂": {"cell": "1.45 nm², 101 atoms before the gas, 1×1 k-points and 540 eV", "whole_molecule": {"held_by": "1 hydrogen bond between its O and the face's H", "shortest_distances_Å": {"its O to the face's H": 2.04}, "bader_charge_of_the_bound_molecule_e": 0.04, "binding_energy_eV": {"r²SCAN+rVV10": -0.86, "rev-vdW-DF2": -0.73, "optB88-vdW": -1.06, "HSE06-D3(BJ)": -0.93, "ωB97M-V": -0.89, "spread": "0.33 eV (38%)"}, "vibrations": "calculated", "desorption": {"log10_prefactor_per_second_at_250_C": 17.6, "log10_rate_constant_per_second": {"r²SCAN+rVV10": [8.8, 10.5, 11.6], "rev-vdW-DF2": [10.3, 11.7, 12.7], "optB88-vdW": [6.3, 8.5, 9.9], "HSE06-D3(BJ)": [7.9, 11.0], "ωB97M-V": [8.4, 10.2, 11.4]}}}, "fastest_reaction_by_r²SCAN+rVV10_at_250_C": {"equation": "O–H* + Ru(tmm)(CO)₃ → O–Ru(CO)₃(tmm·H)*", "doubts": ["Some of these results are doubtful; see the notes after them."], "sort": "addition of the face's O–H to its tmm ligand and its Ru", "lengths_at_its_top_Å": {"O–H, parting": 1.51, "H–C, forming": 1.3, "Ru–O, forming": 3.41}, "bader_charge_of_the_gas's_atoms_at_its_end_e": 0.73, "reaction_energy_eV": {"r²SCAN+rVV10": -1.23, "rev-vdW-DF2": -1.05, "optB88-vdW": -1.39, "HSE06-D3(BJ)": -1.19, "ωB97M-V": -1.33, "spread": "0.34 eV (28%)"}, "vibrations": "calculated", "log10_prefactor_per_second_at_250_C": 12.0, "notes_on_the_results": {"doubts": ["By r²SCAN+rVV10 at 250 °C its product mostly falls back, so its rate rests on the assumed further step, and would be higher if that is quicker.", "Its reaction energy is that of a lower form of the product, to which no way was calculated."]}}, "other_reactions": [{"equation": "Ru(tmm)(CO)₃ → Ru(tmm)(CO)₂* + CO", "doubts": ["Some of these results are doubtful; see the notes after them."], "r²SCAN+rVV10": {"reaction_energy_with_the_by_product_in_the_gas_eV": 0.93}, "notes_on_the_results": {"doubts": ["Its saddle is very loose, or another motion's."]}}]}}, "inhibitor_on_the_clean_surfaces": {"Cu(110)": {"cell": "1.08 nm², 72 atoms before the gas, 4×4 k-points and 510 eV", "whole_molecule": {"held_by": "1 bond between its N and the face's Cu and 4 bonds between its C and the face's Cu", "shortest_distances_Å": {"its N to the face's Cu": 2.13, "its C to the face's Cu": 2.24}, "bader_charge_of_the_bound_molecule_e": -0.05, "binding_energy_eV": {"r²SCAN+rVV10": -1.7, "rev-vdW-DF2": -1.22, "optB88-vdW": -1.23, "spread": "0.48 eV (28%)"}, "vibrations": "calculated", "desorption": {"log10_prefactor_per_second_at_250_C": 18.0, "log10_rate_constant_per_second": {"r²SCAN+rVV10": [-1.3, 2.4, 4.9], "rev-vdW-DF2": [4.4, 7.0, 8.8], "optB88-vdW": [4.2, 6.9, 8.7], "spread": [5.7, 4.6, 3.9]}}}, "fastest_reaction_by_r²SCAN+rVV10_at_250_C": {"equation": "aniline → NHPh* + H*, by N–H scission", "doubts": ["Some of these results are doubtful; see the notes after them."], "sort": "scission of its N–H bond", "lengths_at_its_top_Å": {"N–H, parting": 1.49}, "bader_charge_of_the_gas's_atoms_at_its_end_e": -0.89, "reaction_energy_eV": {"r²SCAN+rVV10": -1.65, "rev-vdW-DF2": -0.96, "optB88-vdW": -0.92, "spread": "0.73 eV (44%)"}, "vibrations": "calculated", "log10_prefactor_per_second_at_250_C": 13.2, "notes_on_the_results": {"doubts": ["By r²SCAN+rVV10 at 250 °C its H could return within a second, so its rate holds only if that H is carried off.", "Its reaction energy is that of a lower form of the product, to which no way was calculated."]}}, "other_reactions": [{"equation": "aniline → C₆H₆N* + H*, by C–H scission", "r²SCAN+rVV10": {"reaction_energy_eV": -1.15}}]}, "SiO₂": {"cell": "1.45 nm², 101 atoms before the gas, 1×1 k-points and 540 eV", "whole_molecule": {"held_by": "1 hydrogen bond between its N and the face's H", "shortest_distances_Å": {"its N to the face's H": 1.73}, "bader_charge_of_the_bound_molecule_e": 0.11, "binding_energy_eV": {"r²SCAN+rVV10": -1.13, "rev-vdW-DF2": -1.03, "optB88-vdW": -1.3, "HSE06-D3(BJ)": -1.16, "ωB97M-V": -1.17, "spread": "0.27 eV (24%)"}, "vibrations": "calculated", "desorption": {"log10_prefactor_per_second_at_250_C": 17.4, "log10_rate_constant_per_second": {"r²SCAN+rVV10": [5.1, 7.5, 9.0], "rev-vdW-DF2": [6.3, 8.5, 9.9], "optB88-vdW": [3.1, 5.8, 7.7], "HSE06-D3(BJ)": [4.7, 7.2, 8.8], "ωB97M-V": [4.7, 7.1, 8.7], "spread": [3.2, 2.7, 2.2]}}}, "fastest_reaction_by_r²SCAN+rVV10_at_250_C": {"equation": "OH* + aniline → NHPh* + H₂O", "doubts": ["Some of these results are doubtful; see the notes after them."], "sort": "condensation of its N–H with the face's O–H group", "lengths_at_its_top_Å": {"N–H, parting": 1.34, "O–H, parting": 1.34, "Si–N, forming": 1.85, "H–O, forming": 1.18}, "desorption_barrier_of_the_by_product_eV": {"r²SCAN+rVV10": 0.5, "rev-vdW-DF2": 0.38, "optB88-vdW": 0.46, "HSE06-D3(BJ)": 0.39, "ωB97M-V": 0.47, "spread": "0.12 eV (24%)"}, "vibrations": "calculated", "log10_prefactor_per_second_at_250_C": 11.8, "notes_on_the_results": {"doubts": ["An approximate top stands in for its transition state, so its rate is rough.", "Its top is a saddle that a separate search of ours found, and wasn't converged again here."]}}, "other_reactions": [{"equation": "aniline → NHPh* + H*, by N–H scission, opening one of the face's Si–O bonds", "r²SCAN+rVV10": {"reaction_energy_eV": -0.46}, "notes_on_the_results": {"doubts": ["At 250 °C its product mostly falls back."]}}]}}, "inhibitor_layers": {"Cu(110)": {"form": "a layer of C₆H₆N from aniline, held by N–Cu and C–Cu bonds (aniline → C₆H₆N* + ½ H₂)", "molecules_in_the_cell": 4, "molecules_per_nm2": 3.7, "height_Å": 5.0, "bonds_to_the_face": {"N–Cu": {"for_each_molecule": 2.0, "mean_Å": 1.98}, "C–Cu": {"for_each_molecule": 0.8, "mean_Å": 2.29}}, "share_of_the_face_hidden_from_above": 0.97, "widest_opening_from_above_Å": 0.5, "widest_opening_with_one_missing_Å": 3.6, "energy_of_adding_the_first_eV": {"r²SCAN+rVV10": -1.42, "rev-vdW-DF2": -0.94, "optB88-vdW": -0.98, "spread": "0.48 eV (34%)"}}, "SiO₂": {"form": "a layer of C₆H₆N from aniline, held by N–Si bonds, in place of some of the face's OH (aniline + OH* → C₆H₆N* + H₂O)", "molecules_in_the_cell": 5, "molecules_per_nm2": 3.4, "height_Å": 3.9, "bonds_to_the_face": {"N–Si": {"mean_Å": 1.7}}, "hydrogen_bonds": {"the face's O–H to its N": {"for_each_molecule": 0.2, "mean_Å": 1.78}, "its N–H to the face's O": {"for_each_molecule": 0.2, "mean_Å": 2.17}}, "share_of_the_face_hidden_from_above": 0.81, "widest_opening_from_above_Å": 3.2, "widest_opening_with_one_missing_Å": 4.3, "energy_of_adding_the_first_eV": {"r²SCAN+rVV10": 0.11, "rev-vdW-DF2": 0.12, "optB88-vdW": -0.07, "HSE06-D3(BJ)": -0.05, "ωB97M-V": 0.0, "spread": "0.19 eV (173%)"}, "notes_on_the_results": {"doubts": ["By r²SCAN+rVV10 this form wouldn't be taken up in 100 s at 100 Pa and then stay for a second, between 100 and 300 °C, so the layer may not form.", "At 200 °C, with the inhibitor at 100 Pa and what it gives off at 0.1 Pa, this layer's free energy is about 0.4 eV a cell above that of a layer of 1 molecule, by r²SCAN+rVV10 and a lone molecule's thermal terms. So it would fill only with more of the inhibitor, or less of that gas."]}}}, "precursor_on_a_full_layer": {"Cu(110)": {"cell": "1.08 nm², with 124 atoms in the slab and its layer, 2×2 k-points and a cutoff of 540 eV", "not_searched": ["No attack on the inhibitor was searched, since none of the usual sorts suits it and this precursor.", "The clean face's reaction Ru(tmm)(CO)₃ → C₇H₅O₃Ru* + H*, by C–H scission wasn't searched here."], "whole_molecule": {"held_by": "no bond or hydrogen bond, going by distances", "shortest_distances_Å": {"its H to an inhibitor's C": 2.67}, "height_of_its_Ru_above_the_undisturbed_layer's_highest_heavy_atom_Å": 1.5, "bader_charge_of_the_bound_molecule_e": -0.04, "binding_energy_eV": {"r²SCAN+rVV10": -0.65, "rev-vdW-DF2": -0.52, "optB88-vdW": -0.76, "spread": "0.24 eV (37%)"}, "vibrations": "estimated", "desorption": {"log10_prefactor_per_second_at_250_C": 17.6, "log10_rate_constant_per_second": {"r²SCAN+rVV10": [11.1, 12.4, "at once"], "rev-vdW-DF2": [12.7, "at once", "at once"], "optB88-vdW": [11.3, 12.3]}}}}, "SiO₂": "It wasn't calculated, since this layer isn't shown to stay at any of these temperatures, by any of the methods."}, "precursor_on_a_layer_with_one_molecule_missing": {"Cu(110)": {"cell": "1.08 nm², with 111 atoms in the slab and its layer, 2×2 k-points and a cutoff of 540 eV", "not_searched": ["No attack on the inhibitor was searched, since none of the usual sorts suits it and this precursor.", "The clean face's reaction Ru(tmm)(CO)₃ → C₇H₅O₃Ru* + H*, by C–H scission wasn't searched here.", "The products of scission of its Ru–tmm bond didn't keep their bonds as DFT relaxed them."], "whole_molecule": {"held_by": "no bond or hydrogen bond, going by distances", "shortest_distances_Å": {"its O to the face's Cu": 2.32}, "height_of_its_Ru_above_the_undisturbed_layer's_highest_heavy_atom_Å": -0.2, "bader_charge_of_the_bound_molecule_e": -0.07, "binding_energy_eV": {"r²SCAN+rVV10": -0.8, "rev-vdW-DF2": -0.55, "optB88-vdW": -0.85, "spread": "0.30 eV (37%)"}, "vibrations": "estimated", "desorption": {"log10_prefactor_per_second_at_250_C": 17.6, "log10_rate_constant_per_second": {"r²SCAN+rVV10": [9.3, 10.9, 12.0], "rev-vdW-DF2": [12.3, "at once", "at once"], "optB88-vdW": [8.7, 10.4, 11.5], "spread": [3.6, null, null]}}}}, "SiO₂": "It wasn't calculated, since this layer isn't shown to stay at any of these temperatures, by any of the methods."}, "comparison": {"about": "These are calculated steps on ideal slabs, and no forecast of whether or where a film grows, even where the methods agree. A rule that we built on such steps called 22 of 50 published cases of selective deposition rightly (44%), where always saying “no selectivity” gets 25. What follows comes from the same states as the rates above. The precursor's uptake is how often an empty site gains it for at least a second. Where the bound molecule stays that long, every collision is assumed to count, less any that a calculated saddle before that state turns back. Otherwise it's the collisions times the chance of its likeliest reaction that leaves its central atom there. It has a range where a product can fall back or carry that atom off, or where the whole molecule, if it ignored its neighbours, would fill most sites but leaves within a second, as the further step that uses that state up takes a second or no time. Where r²SCAN+rVV10 has a by-product leave within that second, its calculated exit is the further step, and gives no range. By our own criterion the inhibitor stays where a lone molecule takes the layer's form within 100 s at 100 Pa, and then can't return to the gas within a second. A form that loses an H to a metal, or an acidic one to a bare metallic nitride's N or a metal's adsorbed O (whose hop to the metal is assumed), stays instead unless it's over 0.2 eV uphill in free energy, with that H adsorbed or gone as H₂ at 0.1 Pa, and always where we lack the H's energy. The layer is then taken to be complete, unless heat removes one of its molecules, or takes one over the top of a scission on a metal (other than a β hydrogen's), within a second, which may only thin it, and the precursor then has no rate. Nor has it where a form that wouldn't last crosses such a top, or loses one of two fragments other than H, sooner than it returns to the gas. Otherwise, where no form stays the surface is taken to be clean, though a few molecules may still break there, and where only another form does, whose layer wasn't calculated, the precursor has no rate. A layer is full by our own cut-off on what a further molecule gains, and a missing molecule's site is as it was before the inhibitor came. Further bonds, cross-links and reactions of a molecule's leftover ligands are left out, and only a few sorts of loss were searched. A form that has given off a by-product is assumed not to return, though on a hydroxylated oxide it might, by taking a neighbouring OH's proton.", "the_inhibitor's_fate": {"Cu(110)": {"note": "These leave out its decomposition, which has no calculated rate.", "r²SCAN+rVV10": ["stays unless it decomposes", "stays unless it decomposes", "stays unless it decomposes"], "rev-vdW-DF2": ["stays unless it decomposes", "stays unless it decomposes", "stays unless it decomposes"], "optB88-vdW": ["stays unless it decomposes", "stays unless it decomposes", "stays unless it decomposes"]}, "SiO₂": {"r²SCAN+rVV10": ["reacts too slowly to stay", "reacts too slowly to stay", "reacts too slowly to stay"], "rev-vdW-DF2": ["reacts too slowly to stay", "reacts too slowly to stay", "reacts too slowly to stay"], "optB88-vdW": ["reacts too slowly to stay", "reacts too slowly to stay", "reacts too slowly to stay"], "HSE06-D3(BJ)": ["reacts too slowly to stay", "reacts too slowly to stay", "reacts too slowly to stay"], "ωB97M-V": ["reacts too slowly to stay", "reacts too slowly to stay", "reacts too slowly to stay"]}}, "log10_of_the_precursor's_uptake_on_Cu(110)_over_that_on_SiO₂": {"without the inhibitor": {"r²SCAN+rVV10": [7.6, 8.0, "7.0 to 9.6"], "rev-vdW-DF2": [8.5, "7.9 to 9.6", "7.5 to 11.0"], "optB88-vdW": [4.5, "4.7 to 6.4", "4.8 to 8.3"], "spread": [4.0, 3.3, 2.7]}}, "at_250_C": {"the inhibitor": "By r²SCAN+rVV10, on Cu(110) the inhibitor stays unless it decomposes, and on SiO₂ it reacts too slowly to stay. On Cu(110) the layer's form lasts only if the H that it loses is carried off. On Cu(110) no rate is given for the layer's loss by heat or H₂. On SiO₂ the inhibitor would react in about 10^4.9 s, so a longer dose or a slightly lower barrier would leave some of it. On SiO₂ the inhibitor's own barrier is rough, as its top is no saddle.", "without the inhibitor": "By r²SCAN+rVV10, on Cu(110) the precursor binds by 2.9 eV and stays, and is assumed to be taken up at every collision, which is an upper limit, as any barrier on its way in is left out. On Cu(110) its bound state already has a bond far longer than in the gas, and so is partly reacted. On SiO₂ the precursor is taken up by reacting (O–H* + Ru(tmm)(CO)₃ → O–Ru(CO)₃(tmm·H)*), at about 10^-4 s⁻¹. Its calculated uptake is at least tenfold faster on Cu(110) by all 3 methods."}}, "run_times": {"about": "Measured hours of all the calculations that this pair draws on, most of which other records share. A card is a GPU.", "programs": ["dft", "dft", "PET-MAD-S 1.6.0", "simple-dftd3 1.7"], "r²SCAN+rVV10": {"core_hours": 2523.28}, "rev-vdW-DF2": {"core_hours": 180.52}, "optB88-vdW": {"core_hours": 149.42}, "HSE06-D3(BJ)": {"core_hours": 3.92, "card_hours": 0.13}, "ωB97M-V": {"core_hours": 11.46, "card_hours": 0.27}, "searches, and other runs": {"core_hours": 448.4, "card_hours": 0.24}}}